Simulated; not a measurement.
{"formula": "C12H16B2CaO6", "space_group": "P-1", "property": "effective masses", "method": {"name": "r²SCAN+rVV10 without spin–orbit coupling or phonons, as the bare bands' conductivity masses, averaged over each edge's carriers at 300 K", "program": "The DFT code and BoltzTraP2 26.3.1", "known_error": "We have no test on bands as narrow as its holes', whose masses depend strongly on the functional, and whose real carriers often hop as small polarons, while in our tests the electrons' masses of 12 semiconductors were 8% off HSE06's."}, "notes": ["A carrier's mass is the harmonic mean over directions.", "The distance to the next band is the least at one k-point, among the states within 0.1 eV of the edge.", "A density-of-states mass gives the effective density of states at 300 K, and can lie under the conductivity mass where a band isn't parabolic.", "Values are capped at 50 mₑ. A heavier mass is only rough, and the interpolation's noise can make it far too light.", "Coordinates of k are in the reciprocal axes of the conventional cell.", "The remaining notes are on the crystal's structure and ground state.", "The gap in r²SCAN+rVV10 is typically 20 to 30% too narrow, by our tests."], "caution": "Some of these results are doubtful; see the notes after them.", "values": {"electron_mass_mₑ": 2.2, "electron_masses_by_direction_mₑ": {"along a": 0.99, "along b": 2.7, "normal to the ab plane": "over 50"}, "electron_density_of_states_mass_mₑ": 4.1, "effective_density_of_conduction_states_at_300_K_per_cm3": 2.1e+20, "conduction_bottom_at": "zone-boundary point k = (0, 0, 0.5)", "distance_to_the_next_conduction_band_eV": 0.0, "hole_mass_mₑ": 15, "hole_masses_by_direction_mₑ": {"along a": 7.7, "at 6° from b": 21, "at 6° from the normal to the ab plane": 48}, "hole_density_of_states_mass_mₑ": 11, "effective_density_of_valence_states_at_300_K_per_cm3": 8.6e+20, "valence_top_at": "zone-boundary point k = (0.5, 0.5, −0.5)", "distance_to_the_next_valence_band_eV": 0.01}, "structure": {"cell": {"a": 5.617, "b": 7.913, "c": 15.107, "alpha": 95.67, "beta": 93.29, "gamma": 91.17}, "sites": [["Ca", "2i", 0.0173, 0.2462, 0.4999], ["H", "2i", 0.021, 0.2517, 1.0005], ["H", "2i", 0.0711, 0.4958, 0.3471], ["H", "2i", 0.0818, 0.7624, 0.7409], ["H", "2i", 0.2265, 0.2396, 0.7318], ["H", "2i", 0.2301, 0.0013, 0.6351], ["H", "2i", 0.2123, 0.4882, 0.1183], ["H", "2i", 0.2522, 0.2034, 0.3196], ["H", "2i", 0.2006, 0.8522, 0.8959], ["H", "2i", 0.2953, 0.3418, 0.8891], ["H", "2i", 0.3245, 0.9421, 0.05], ["H", "2i", 0.3404, 0.5841, 0.2732], ["H", "2i", 0.397, 1.0414, 0.2078], ["H", "2i", 0.4699, 0.7444, 0.5869], ["H", "2i", 0.4076, 0.8044, 0.3873], ["H", "2i", 0.4464, 0.2745, 0.0305], ["H", "2i", 0.4891, 0.3773, 0.5366], ["B", "2i", 0.1373, 0.9721, 0.3555], ["B", "2i", 0.2804, 0.5296, 0.6168], ["C", "2i", 0.0095, 0.7935, 0.0694], ["C", "2i", 0.0901, 0.9109, 0.2515], ["C", "2i", 0.1037, 0.198, 0.7789], ["C", "2i", 0.1443, 0.2566, 0.8684], ["C", "2i", 0.2036, 0.9013, 0.0978], ["C", "2i", 0.2429, 0.9582, 0.1877], ["C", "2i", 0.2359, 0.7045, 0.7709], ["C", "2i", 0.3024, 0.756, 0.8597], ["C", "2i", 0.3608, 0.5823, 0.72], ["C", "2i", 0.3676, 0.4327, 0.1489], ["C", "2i", 0.4386, 0.4843, 0.2376], ["C", "2i", 0.4989, 0.3134, 0.0998], ["O", "2i", 0.0107, 0.5152, 0.5994], ["O", "2i", 0.0916, 0.0115, 0.5957], ["O", "2i", 0.2654, 0.143, 0.372], ["O", "2i", 0.2633, 0.8546, 0.4085], ["O", "2i", 0.3499, 0.6614, 0.5593], ["O", "2i", 0.3694, 0.3641, 0.5804]], "relaxed_in": "r²SCAN+rVV10", "starting_structure": "a measured one from the Crystallography Open Database"}, "ground_state": {"method": "r²SCAN+rVV10", "program": "dft", "energy_above_hull_meV_per_atom": 151, "magnetic_order": "none"}, "notes_on_the_results": {"notes": ["Electrons, whose edge lies at the zone-boundary point k = (0, 0, 0.5): 0.99 mₑ along a, 2.70 along b and 620 normal to the ab plane, with a harmonic mean of 2.18. Their density-of-states mass, with all bands and valleys, is 4.10 mₑ. Two bands meet at the edge, to within 5 meV.", "HSE06 puts the conduction bottom at Γ, so the electrons' masses may differ from these.", "The remaining notes are on the crystal's structure and ground state.", "The crystal's relaxation moved far from the starting structure.", "Its volume ends 7% smaller than in the measured structure from which it began. The calculation leaves out thermal and zero-point expansion."]}, "run_times": {"this_property": ["r²SCAN+rVV10 single point with band energies, 5 runs (74 atoms, 16 k-points): from 25 s (bands at 42 k-points) to 2.0 min (bands at 320 k-points) on 16 vCPUs (AMD EPYC), summing to 5.1 min.", "BoltzTraP2, band interpolation and Boltzmann transport (74 atoms, 13 bands, 559 irreducible k-points): 9 s on 4 vCPUs (AMD EPYC).", "Together these used 83 vCPU-minutes."]}}